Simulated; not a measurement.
{"case": "Ni in place of W at the interface of WSi₂(110) on Si(111)", "method": "The results below are calculated by density functional theory, and not measured. Each follows the name of its functional. The learned potential PET-MAD relaxed 206 starting structures. From its lowest and undistorted sites, r²SCAN in our DFT code (PAW, 500 eV, Gaussian smearing of 0.1 eV) relaxed 16 to 0.02 eV/Å on a shifted 3×3 k-mesh, and gave the listed sites' values on 6×6. The slab has a dipole correction. Its two ends are held, at the distance that PET-MAD's relaxation or else the clean cell gave, unless r²SCAN's stress across it was over 0.3 GPa and so reset that. HSE06, also in our DFT code, ran on the whole cell at r²SCAN's structures. Its value is its difference from r²SCAN on 4×4, added to r²SCAN's. Taking that on 3×3 instead moves the energies and shifts that are given by up to 0.02 eV. For 4 of HSE06's sites our DFT code warned that a state with a gap or unpaired electrons might lie lower, which wasn't pursued. Band edges are the bulk crystal's in the same functional, placed in the cell by the potential at its atoms. For the lower density, only each region's lowest site, and any undistorted rival of a distorted one, were relaxed again by r²SCAN in a wider cell, with spin where they had it and values on 3×3. The meshes leave a change of under about 0.03 eV between the densities unresolved. A site has spin only where a moment is given. Nothing has spin–orbit coupling.", "check_against_measurements": "This method failed its check against measurements: r²SCAN missed 14 segregation and partition energies at silicides and germanides by 0.46 eV (root mean square), against 0.28 eV for guessing zero, though nearly all of those rest on one study each and about half weren't at equilibrium. Its shifts at the lowest site missed 22 measured changes in the effective barrier, mostly at unknown densities of dopant, by 0.26 eV, against 0.29 eV for guessing no change, and had the right sign for only 11 of the 15 that were 0.1 eV or more. No measurement tested the segregation energy from the semiconductor's interior, which site is lowest, the barriers themselves, or any value in HSE06 or at the lower density.", "numerical_checks": "In 24 cases at contacts, r²SCAN single points in VASP came within 0.08 eV of our DFT code's for one segregation energy each and any shift, and a finer k-mesh moved those by up to 0.04 eV. A longer search found no lower site for that energy but for a form of Se in Si that only a dense sheet can take. A slab thinner by a fifth moved four dopants' energies at one contact by up to 0.07 eV from the semiconductor's interior and 0.13 eV from the metal's.", "limits": "This is one ordered interface at 0 K, with one dopant atom in each cell. It has no steps, dislocations, vacancies, clusters or second phases, which can dominate a real sample, and nothing tests whether so much of the dopant would dissolve.", "interface": "Calculated figures here are r²SCAN's, unless another method is named. WSi₂ (C11b, space group I4/mmm, with a = 3.21 and c = 7.80 Å before straining) is laid with its (110) face on Si(111), and its [0 0 1] direction along the semiconductor's [1 −1 0]. The semiconductor has r²SCAN's own lattice, and the contact is strained to fit it, by −1.3% along that direction and −2.1% across it. That leaves it under a mean compression of 7.7 GPa, which a relaxed film lacks. That stress raises a dopant's energy inside the contact by about 0.24 eV for each 5 Å³ that it adds, and does the opposite for one that shrinks the crystal. This orientation was picked because it fits a small cell, and needn't be the one in which a real film grows. The Si ends in a plane of 4 Si, with 1 bond between those atoms. The next plane has 1 Si, and the one over it 6 Si and 3 W. At the interface, 1 Si lies off the contact's own sites, and is counted with it. The bonds from the semiconductor to the contact, up to 1.2 times the sum of the covalent radii, are 4 Si–W of 2.58 to 2.68 Å and 3 Si–Si of 2.31 to 2.55 Å. The slab has 29 Å of the semiconductor under 16 Å of the contact. The contact's far face is held on the strained crystal's sites, and is bare. Hydrogen closes every bond of the semiconductor's far face. The learned potential PET-MAD searched over where each crystal ends and how the two lie, with single atoms of W and Si added or removed, and r²SCAN relaxed 7 of its lowest structures. The lowest of those was taken. Short anneals with that potential then found no lower arrangement of the same atoms. The search may have missed a lower structure, and kept only abrupt ones, so any mixing or further reaction of the two crystals is left out. The structure wasn't compared with a measured one.", "definitions": "The segregation energy is that of the cell with Ni on the lowest site found at the interface, less that with it on the lowest found in one side's interior, both in place of W. It is negative where the dopant prefers the interface, which reaches from about 2.5 Å under the boundary to 3.3 Å over it. The boundary is the height at which Si, below, meets WSi₂. The energies in sites count from that lowest site at the interface. Every cell is neutral and has one dopant, so in an interior too the dopants form a sheet. Its carriers can pass to the other side, 1 to 2 nm away, so that reference isn't a bulk crystal's at a set Fermi level. The shift is the doped cell's barrier for electrons less the clean cell's, from the electrostatic potential at the deep atoms of each side, so that it includes any band bending in the first 1 to 2 nm. The barrier for holes changes by as much the other way. A barrier lies between the Fermi level and a band edge of bulk Si, and is negative where the Fermi level is in that band. Ni was also tried in place of Si or as an interstitial, with DFT only where the potential put that near the lowest. Sites that replace different atoms are compared at the chemical potentials that the crystals Si and WSi₂ set.", "warnings": ["Some of these results are doubtful; see the notes after them."], "dopant_density_in_1e14_per_cm2": 1.95, "segregation_energy_eV": {"from the interior of WSi₂": {"r2SCAN": -1.15, "HSE06": -1.08}}, "electron_barrier_shift_eV": {"r2SCAN": 0.02, "HSE06": 0.0}, "lowest_site_at_the_interface": {"relaxed_in": "r2SCAN", "place": "the second atomic layer of WSi₂", "sort": "in place of W", "height_over_the_boundary_A": 2.5, "neighbours": "9 Si at 2.27 to 2.80 Å and 2 W at 2.87 to 3.01 Å", "replaces_atom": 103, "moved_off_that_site_A": 0.5, "largest_move_of_another_atom_A": 0.7}, "barriers_eV": {"r2SCAN": {"clean": {"for electrons": 0.31, "for holes": 0.47}, "doped": {"for electrons": 0.33, "for holes": 0.45}}, "HSE06": {"clean": {"for electrons": 0.44, "for holes": 0.72}, "doped": {"for electrons": 0.44, "for holes": 0.72}}}, "at_a_lower_density_in_r2SCAN": {"dopant_density_in_1e14_per_cm2": 0.49, "segregation_energy_eV": {"from the interior of WSi₂": -0.96}, "electron_barrier_shift_eV": -0.01, "neighbours_at_the_interface": "8 Si at 2.30 to 2.72 Å and 2 W at 2.93 to 2.95 Å"}, "over_all_sorts_of_site_in_r2SCAN": {"lowest_sort": {"at the interface": "in place of Si", "inside Si": "as an interstitial", "inside WSi₂": "in place of W"}, "segregation_energy_eV": {"from the interior of Si": -1.96, "from the interior of WSi₂": -2.25}, "electron_barrier_shift_eV": -0.02}, "sites": [{"relaxed_in": "r2SCAN", "place": "the interior of Si", "sort": "as an interstitial", "height_over_the_boundary_A": -16.4, "neighbours": "6 Si at 2.29 to 2.35 Å", "counts_as_the_interface": false, "energy_eV": {"r2SCAN": 0.86}}, {"relaxed_in": "r2SCAN", "place": "the interior of Si", "sort": "as an interstitial", "height_over_the_boundary_A": -14.9, "neighbours": "6 Si at 2.29 to 2.37 Å", "counts_as_the_interface": false, "energy_eV": {"r2SCAN": 0.87}}, {"relaxed_in": "r2SCAN", "place": "the first atomic layer of WSi₂", "sort": "in place of Si", "height_over_the_boundary_A": 0.2, "neighbours": "7 Si at 2.19 to 2.69 Å and 2 W at 2.81 to 3.11 Å", "replaces_atom": 76, "counts_as_the_interface": true, "energy_eV": {"r2SCAN": -1.1, "HSE06": -1.02}, "electron_barrier_shift_eV": {"r2SCAN": -0.02, "HSE06": -0.06}}, {"relaxed_in": "r2SCAN", "place": "the second atomic layer of WSi₂", "sort": "in place of W", "height_over_the_boundary_A": 2.5, "neighbours": "9 Si at 2.27 to 2.80 Å and 2 W at 2.87 to 3.01 Å", "replaces_atom": 103, "moved_off_that_site_A": 0.5, "largest_move_of_another_atom_A": 0.7, "counts_as_the_interface": true, "energy_eV": {"r2SCAN": 0.0, "HSE06": 0.0}, "electron_barrier_shift_eV": {"r2SCAN": 0.02, "HSE06": 0.0}}, {"relaxed_in": "r2SCAN", "place": "the second atomic layer of WSi₂", "sort": "in place of W", "height_over_the_boundary_A": 2.5, "neighbours": "9 Si at 2.32 to 2.73 Å and 2 W at 2.92 to 2.98 Å", "replaces_atom": 85, "counts_as_the_interface": true, "energy_eV": {"r2SCAN": 0.22}, "electron_barrier_shift_eV": {"r2SCAN": 0.0}}, {"relaxed_in": "r2SCAN", "place": "the second atomic layer of WSi₂", "sort": "in place of W", "height_over_the_boundary_A": 2.5, "neighbours": "8 Si at 2.29 to 2.76 Å and 2 W at 2.91 to 2.95 Å", "replaces_atom": 94, "counts_as_the_interface": true, "energy_eV": {"r2SCAN": 0.11, "HSE06": 0.12}, "electron_barrier_shift_eV": {"r2SCAN": 0.01, "HSE06": 0.05}}, {"relaxed_in": "r2SCAN", "place": "the second atomic layer of WSi₂", "sort": "in place of W", "height_over_the_boundary_A": 2.5, "neighbours": "8 Si at 2.23 to 2.80 Å and 2 W at 2.86 to 3.01 Å", "replaces_atom": 103, "moved_off_that_site_A": 0.5, "largest_move_of_another_atom_A": 1.0, "counts_as_the_interface": true, "energy_eV": {"r2SCAN": 0.12}, "electron_barrier_shift_eV": {"r2SCAN": 0.0}}, {"relaxed_in": "r2SCAN", "place": "the interior of WSi₂", "sort": "in place of W", "height_over_the_boundary_A": 9.2, "neighbours": "10 Si at 2.45 to 2.77 Å and 4 W at 3.05 to 3.36 Å", "replaces_atom": 125, "counts_as_the_interface": false, "energy_eV": {"r2SCAN": 1.16}}, {"relaxed_in": "r2SCAN", "place": "the interior of WSi₂", "sort": "in place of W", "height_over_the_boundary_A": 9.2, "neighbours": "10 Si at 2.44 to 2.77 Å and 4 W at 3.04 to 3.38 Å", "replaces_atom": 137, "counts_as_the_interface": false, "energy_eV": {"r2SCAN": 1.15, "HSE06": 1.08}}], "change_in_an_electrons_potential_energy": {"about": "In r²SCAN, with the dopant on that lowest site: the median over the other atoms in slices of 4 Å, against the deep atoms of Si.", "height_over_the_boundary_A": [-29, -26, -22, -17, -13, -10, -6, -2, 2, 6, 10, 15], "eV": [0.0, 0.0, 0.0, 0.0, 0.0, 0.0, 0.01, 0.0, -0.23, -0.04, -0.02, -0.01]}, "structures": {"about": "Cartesian positions in Å, both relaxed in r²SCAN. The doped one has the lowest site at the interface, and began as the clean one with that atom replaced. Atoms count from 1.", "cell": [[7.6993, 0.0, 0.0], [-3.8496, 6.6678, 0.0], [0.0, 0.0, 59.8041]], "boundary_z": 37.51, "held_atoms": [1, 2, 8, 9, 15, 16, 22, 23, 29, 30, 31, 32, 119, 120, 121, 122, 123, 124, 131, 132, 133, 134, 135, 136, 143, 144, 145, 146, 147, 148], "clean": ["Si -1.917 3.328 7.995", "Si 0.008 4.440 8.755", "Si 0.008 4.440 11.109", "Si 1.932 5.551 11.896", "Si 1.933 5.552 14.252", "Si -3.842 6.663 15.039", "Si -3.842 6.663 17.396", "Si -3.842 6.662 7.995", "Si 1.932 1.106 8.755", "Si 1.933 1.106 11.110", "Si 3.857 2.218 11.896", "Si 3.858 2.218 14.252", "Si -1.917 3.329 15.039", "Si -1.917 3.329 17.396", "Si 1.932 3.329 7.995", "Si 3.857 4.440 8.755", "Si 3.858 4.440 11.109", "Si -1.917 5.551 11.896", "Si -1.917 5.551 14.253", "Si 0.007 6.663 15.038", "Si 0.007 6.663 17.396", "Si 0.008 6.662 7.995", "Si 5.782 1.106 8.755", "Si 5.782 1.106 11.109", "Si 0.008 2.217 11.896", "Si 0.008 2.218 14.253", "Si 1.932 3.329 15.038", "Si 1.933 3.330 17.395", "H -1.917 3.329 6.500", "H -3.842 6.662 6.500", "H 1.932 3.328 6.500", "H 0.008 6.662 6.501", "Si 1.932 1.108 18.181", "Si 1.932 1.109 20.538", "Si 3.856 2.219 21.325", "Si 3.856 2.220 23.683", "Si -1.920 3.335 24.466", "Si -1.922 3.340 26.822", "Si 0.005 4.444 27.613", "Si 0.004 4.445 29.971", "Si 1.911 5.591 30.746", "Si 0.008 4.441 18.181", "Si 0.008 4.441 20.538", "Si 1.933 5.551 21.326", "Si 1.934 5.550 23.684", "Si -3.841 6.664 24.466", "Si -3.839 6.664 26.823", "Si 1.939 1.096 27.619", "Si 1.947 1.082 29.980", "Si 3.867 2.220 30.745", "Si 5.781 1.107 18.183", "Si 5.781 1.106 20.540", "Si 0.006 2.219 21.325", "Si 0.005 2.219 23.682", "Si 1.929 3.327 24.472", "Si 1.927 3.322 26.831", "Si 3.845 4.443 27.612", "Si 3.831 4.445 29.969", "Si -1.938 5.519 30.772", "Si 3.857 4.441 18.181", "Si 3.858 4.441 20.538", "Si -1.917 5.554 21.322", "Si -1.915 5.556 23.678", "Si 0.010 6.665 24.467", "Si 0.015 6.665 26.824", "Si 5.789 1.119 27.599", "Si 5.799 1.132 29.952", "Si 0.038 2.221 30.750", "Si 1.887 5.627 33.102", "Si 3.840 6.669 33.913", "Si 0.003 0.014 36.265", "Si 1.736 1.448 37.127", "Si 3.879 2.216 33.101", "Si -1.852 3.227 33.946", "Si 5.869 3.005 36.316", "Si -1.022 5.406 37.786", "Si -1.982 5.466 33.137", "Si -0.116 6.657 33.881", "Si 3.622 0.244 36.222", "Si 5.636 0.777 37.225", "Si 0.079 2.212 33.105", "Si 1.988 3.411 33.840", "Si 2.189 3.600 36.156", "Si 4.218 4.480 37.154", "W 4.984 4.603 39.635", "Si 6.257 2.342 39.584", "Si 7.537 0.152 39.631", "W -0.789 5.693 41.884", "Si 0.506 3.461 41.922", "Si 1.779 1.257 41.906", "W 4.990 0.140 44.168", "Si 2.429 4.581 44.174", "Si 3.705 2.371 44.167", "W 4.986 0.156 39.662", "Si 2.445 4.592 39.517", "Si 3.716 2.389 39.593", "W 6.929 1.263 41.903", "Si 4.345 5.689 41.867", "Si 5.622 3.474 41.872", "W 1.144 2.364 44.180", "Si 2.430 0.133 44.178", "Si -0.146 4.594 44.178", "W 1.142 2.345 39.577", "Si 2.429 0.196 39.635", "Si -0.050 4.551 39.697", "W 3.051 3.469 41.887", "Si 4.354 1.252 41.869", "Si 1.788 5.704 41.866", "W 4.992 4.586 44.171", "Si 6.277 2.358 44.178", "Si 7.554 0.147 44.171", "Si 0.308 3.476 37.419", "W 6.917 1.253 46.458", "Si 4.354 5.692 46.459", "Si 5.630 3.482 46.459", "W 1.144 2.364 48.740", "Si 2.431 0.135 48.746", "Si -0.143 4.594 48.747", "W 3.069 3.476 51.020", "Si 4.356 1.247 51.020", "Si 1.782 5.705 51.020", "W 4.994 4.587 53.304", "Si 6.281 2.358 53.304", "Si 7.556 0.148 53.304", "W 3.068 3.476 46.458", "Si 4.355 1.247 46.457", "Si 1.781 5.705 46.459", "W 4.994 4.587 48.739", "Si 6.280 2.358 48.745", "Si 7.556 0.148 48.746", "W -0.780 5.698 51.020", "Si 0.507 3.469 51.020", "Si 1.782 1.260 51.020", "W 4.994 0.142 53.304", "Si 2.431 4.580 53.304", "Si 3.707 2.371 53.304", "W -0.782 5.699 46.459", "Si 0.505 3.470 46.463", "Si 1.782 1.258 46.463", "W 4.994 0.142 48.739", "Si 2.431 4.580 48.745", "Si 3.706 2.371 48.745", "W 6.919 1.253 51.020", "Si 4.356 5.692 51.020", "Si 5.632 3.482 51.020", "W 1.144 2.364 53.304", "Si 2.431 0.135 53.304", "Si -0.143 4.593 53.304"], "doped": ["Si -1.917 3.328 7.887", "Si 0.008 4.440 8.647", "Si -0.014 4.395 11.003", "Si 1.908 5.501 11.791", "Si 1.891 5.465 14.149", "Si -3.886 6.572 14.937", "Si -3.904 6.535 17.296", "Si -3.842 6.662 7.887", "Si 1.932 1.106 8.647", "Si 1.911 1.061 11.003", "Si 3.833 2.168 11.791", "Si 3.816 2.132 14.150", "Si -1.961 3.238 14.938", "Si -1.979 3.202 17.296", "Si 1.932 3.329 7.887", "Si 3.857 4.440 8.647", "Si 3.836 4.395 11.003", "Si -1.941 5.501 11.791", "Si -1.958 5.465 14.149", "Si -0.036 6.572 14.936", "Si -0.054 6.535 17.294", "Si 0.008 6.662 7.887", "Si 5.782 1.106 8.647", "Si 5.761 1.061 11.003", "Si -0.016 2.168 11.792", "Si -0.033 2.132 14.150", "Si 1.889 3.238 14.938", "Si 1.871 3.202 17.297", "H -1.917 3.329 6.392", "H -3.842 6.662 6.392", "H 1.932 3.328 6.392", "H 0.008 6.662 6.393", "Si 1.868 0.974 18.082", "Si 1.851 0.937 20.441", "Si 3.772 2.044 21.230", "Si 3.755 2.008 23.588", "Si -2.020 3.113 24.371", "Si -2.036 3.077 26.727", "Si -0.119 4.186 27.522", "Si -0.135 4.154 29.880", "Si 1.803 5.253 30.639", "Si -0.057 4.308 18.084", "Si -0.075 4.272 20.443", "Si 1.847 5.378 21.232", "Si 1.829 5.341 23.591", "Si -3.950 6.450 24.380", "Si -3.969 6.413 26.740", "Si 1.805 0.848 27.528", "Si 1.784 0.806 29.888", "Si 3.695 1.923 30.684", "Si 5.717 0.974 18.083", "Si 5.699 0.937 20.441", "Si -0.077 2.043 21.226", "Si -0.095 2.006 23.583", "Si 1.824 3.112 24.373", "Si 1.805 3.073 26.731", "Si 3.731 4.177 27.502", "Si 3.713 4.134 29.852", "Si -2.080 5.238 30.662", "Si 3.793 4.308 18.085", "Si 3.776 4.272 20.445", "Si -2.002 5.380 21.234", "Si -2.019 5.344 23.594", "Si -0.095 6.451 24.383", "Si -0.111 6.416 26.744", "Si 5.658 0.860 27.540", "Si 5.644 0.830 29.907", "Si -0.121 1.937 30.690", "Si 1.784 5.231 32.984", "Si 3.679 6.347 33.824", "Si -0.115 -0.279 36.177", "Si 1.949 0.777 36.750", "Si 3.659 1.879 33.054", "Si -2.094 2.958 33.819", "Si 5.479 2.780 36.159", "Si -1.196 4.559 37.328", "Si -2.126 5.188 33.020", "Si -0.177 6.275 33.714", "Si 3.750 -0.457 36.024", "Si 5.551 0.570 37.150", "Si -0.134 1.905 33.058", "Si 1.762 3.055 33.895", "Si 1.958 3.048 36.288", "Si 3.862 4.220 37.155", "W 4.953 4.612 39.548", "Si 6.265 2.365 39.507", "Si 7.590 0.164 39.714", "W -0.750 5.713 41.861", "Si 0.527 3.510 41.921", "Si 1.821 1.282 41.926", "W 5.018 0.173 44.164", "Si 2.451 4.612 44.188", "Si 3.731 2.398 44.174", "W 5.041 0.209 39.663", "Si 2.406 4.620 39.621", "Si 3.710 2.375 39.701", "W 6.960 1.302 41.889", "Si 4.401 5.723 41.863", "Si 5.656 3.520 41.830", "W 1.167 2.392 44.175", "Si 2.456 0.160 44.181", "Si -0.129 4.630 44.145", "Ni 1.271 2.450 39.964", "Si 2.355 0.385 39.024", "Si -0.155 4.807 39.492", "W 3.097 3.514 41.913", "Si 4.375 1.276 41.870", "Si 1.817 5.739 41.879", "W 5.011 4.614 44.167", "Si 6.302 2.391 44.179", "Si 7.580 0.177 44.165", "Si 0.330 2.930 37.956", "W 6.932 1.274 46.454", "Si 4.371 5.712 46.454", "Si 5.645 3.503 46.457", "W 1.151 2.375 48.738", "Si 2.439 0.145 48.743", "Si -0.136 4.604 48.746", "W 3.069 3.476 51.021", "Si 4.356 1.247 51.021", "Si 1.782 5.705 51.021", "W 4.994 4.587 53.304", "Si 6.281 2.358 53.304", "Si 7.556 0.148 53.304", "W 3.082 3.496 46.458", "Si 4.371 1.267 46.459", "Si 1.796 5.725 46.459", "W 5.001 4.598 48.737", "Si 6.288 2.368 48.743", "Si 7.563 0.159 48.745", "W -0.780 5.698 51.021", "Si 0.507 3.469 51.021", "Si 1.782 1.260 51.021", "W 4.994 0.142 53.304", "Si 2.431 4.580 53.304", "Si 3.707 2.371 53.304", "W -0.766 5.718 46.453", "Si 0.520 3.491 46.461", "Si 1.796 1.279 46.462", "W 5.001 0.152 48.738", "Si 2.439 4.591 48.744", "Si 3.714 2.381 48.746", "W 6.919 1.253 51.021", "Si 4.356 5.692 51.021", "Si 5.632 3.482 51.021", "W 1.144 2.364 53.304", "Si 2.431 0.135 53.304", "Si -0.143 4.593 53.304"]}, "notes_on_the_results": {"warnings": ["At the interface r²SCAN puts Ni 1.10 eV lower in place of Si, so the main values aren't those of its lowest site.", "In r²SCAN the fit leaves WSi₂ under a mean pressure of 7.7 GPa, which can move a misfitting dopant's energy there by tenths of an eV from a relaxed film's.", "At the interface, the lowest site is a distorted one only at the higher density, and the lower density's values take an undistorted one.", "In r²SCAN the segregation energy from WSi₂ changes by +0.19 eV at the lower density, so the main value isn't a lone dopant's."]}, "run_times": ["r²SCAN relaxation in our DFT code, 24 runs (148 to 149 atoms): 170 to 1,033 s each on 16 vCPUs (AMD EPYC).", "search of the dopant's sites with the learned potential PET-MAD (148 atoms): 396 s on 16 vCPUs (Intel Xeon).", "r²SCAN single point in our DFT code, 22 runs (2 to 149 atoms): 3 to 445 s each on 16 vCPUs (AMD EPYC).", "r²SCAN relaxation in our DFT code (148 atoms): 3,723 s on 16 vCPUs (AMD EPYC).", "HSE06 single point in our DFT code, 10 runs (148 atoms): 222 to 380 s each on 32 vCPUs (AMD EPYC).", "HSE06 single point in our DFT code (2 atoms): 7 s on 16 vCPUs (AMD EPYC).", "HSE06 single point in our DFT code (3 atoms): 38 s on 16 vCPUs (AMD EPYC).", "r²SCAN relaxation in our DFT code, 4 runs (592 atoms): 822 to 1,907 s each on 60 vCPUs (AMD EPYC, Intel Xeon).", "r²SCAN single point in our DFT code, 4 runs (592 atoms): 526 to 1,876 s each on 60 vCPUs (Intel Xeon).", "r²SCAN band edges of a bulk crystal in our DFT code, 2 runs (2 atoms): 5 s each on 16 vCPUs (AMD EPYC).", "HSE06 band edges of a bulk crystal in our DFT code (2 atoms): 7 s on 16 vCPUs (AMD EPYC)."]}